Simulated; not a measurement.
{"formula": "Be2Si2As3P", "space_group": "C2", "property": "dielectric response", "method": {"name": "r²SCAN perturbation theory, at 0 K", "program": "dft", "known_error": "In our tests against measurements, in r²SCAN, electronic permittivities of main-group and closed-shell compounds were typically 4% too high (65 crystals), and static ones under 20 were 4% off (85, mostly measured at room temperature)."}, "notes": ["In our tests on crystals that have gaps under 1.5 eV and no Pb or Bi, the electronic permittivity was up to 40% off.", "The indices and the reflectance, at normal incidence, hold well below the gap and above the vibrations, and the polarisability is by Clausius and Mossotti's relation. A single permittivity is a mean over directions, and the single index and the reflectance follow from the mean electronic permittivity. The principal indices are listed lowest first, and the birefringence is their spread.", "Tensors have x along a and y in the plane of a and b, and a Born tensor is that of the atom at its site's listed position, with a row for each direction of the field. An element's sites are numbered in the structure's order.", "The listed frequencies are harmonic, at Γ and transverse, with each degenerate set given once. Stability away from Γ wasn't calculated.", "The static permittivity is for a cell that keeps its shape, so it leaves out any part from a piezoelectric strain.", "The remaining notes are on the crystal's structure and ground state.", "The gap in r²SCAN is typically 20 to 30% too narrow, by our tests."], "caution": "Some of these results are doubtful; see the notes after them.", "structure": {"cell": {"a": 11.766, "b": 5.283, "c": 5.275, "beta": 116.52}, "sites": [["Be", "4c", 0.1219, 0, 0.8638], ["Si", "4c", 0.1232, 0.5138, 0.379], ["As", "2a", 0, 0.2419, 0], ["As", "4c", 0.25, 0.2577, 0.7682], ["P", "2b", 0, 0.7697, 0.5]], "relaxed_in": "r²SCAN", "starting_structure": "a calculated one from the Open Quantum Materials Database"}, "values": {"static_permittivity": 10.4, "electronic_permittivity": 9.41, "ionic_permittivity": 1.03, "refractive_index": 3.07, "principal_refractive_indices": [3.053, 3.06, 3.091], "birefringence": 0.038, "reflectance_below_the_gap": 0.258, "electronic_polarisability_Å3_per_formula_unit": 25.8, "static_permittivity_tensor": [[10.6, 0, 0.1], [0, 10.3, 0], [0.1, 0, 10.4]], "electronic_permittivity_tensor": [[9.55, 0, -0.03], [0, 9.37, 0], [-0.03, 0, 9.32]], "born_charges_e": [{"site": "Be", "mean": 1.1, "tensor": [[1.05, 0.08, -0.02], [-0.11, 1.12, 0.2], [-0.02, -0.19, 1.12]]}, {"site": "Si", "mean": 1.79, "tensor": [[1.88, -0.17, 0.11], [0.07, 1.73, -0.23], [0.07, 0.29, 1.77]]}, {"site": "As1", "mean": -1.35, "tensor": [[-1.53, 0, 0.24], [0, -1.28, 0], [0.14, 0, -1.25]]}, {"site": "As2", "mean": -1.37, "tensor": [[-1.34, -0.24, -0.14], [-0.12, -1.42, -0.03], [-0.12, -0.13, -1.34]]}, {"site": "P", "mean": -1.7, "tensor": [[-1.66, 0, -0.12], [0, -1.6, 0], [-0.01, 0, -1.85]]}], "infrared_active_frequencies_cm-1": [138, 139, 165, 183, 186, 187, 254, 254, 285, 388, 395, 408, 409, 443, 456, 498, 501, 527, 531, 561, 569], "permittivity_that_each_adds": [0.0, 0.01, 0.01, 0.06, 0.0, 0.02, 0.0, 0.02, 0.01, 0.09, 0.0, 0.07, 0.06, 0.03, 0.06, 0.04, 0.03, 0.2, 0.16, 0.15, 0.02], "other_optical_frequencies_cm-1": [], "highest_polar_longitudinal_frequency_cm-1": 575}, "ground_state": {"method": "r²SCAN", "program": "dft", "energy_above_hull_meV_per_atom": 4, "magnetic_order": "none"}, "notes_on_the_results": {"notes": ["The k-mesh may be coarse for the vibrations. It wasn't refined further, since a small error in their forces would change the static permittivity by under 4%.", "The least direct gap is only 1.33 eV in r²SCAN, whose gaps are usually too narrow, so the electronic permittivity and the figures that follow from it may be too large. In our tests r²SCAN's ε∞ was 7% above measurement in GaAs, but 29% in Cu₂O, whose band edge has d states.", "Of the 1.03 that the ions add to the mean permittivity, 0.20 comes from the vibration at 527 cm⁻¹ (kinetic energy 81% Be), 0.16 from that at 531 cm⁻¹ (85% Be) and 0.15 from that at 561 cm⁻¹ (79% Be and 16% P). The polar vibrations' mean frequency, weighted by what each adds and taken over inverse squares, is 388 cm⁻¹. That leaves out those under 183 cm⁻¹, which together add only 0.02.", "The lowest optical vibration's kinetic energy is 77% As and 13% Si, and the highest one's 88% Be."]}, "run_times": {"this_property": ["r²SCAN DFPT Γ-point phonons, permittivity and Born charges with their ground state (8 atoms, 147 k-points, 9×9×9 k-mesh for the density and further k-points of its own for the field's response): 96 s on 16 vCPUs (AMD EPYC)."]}}